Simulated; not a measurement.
{"formula": "ZnAl2Se4", "space_group": "P-42m", "property": "Bader charges", "method": {"name": "r²SCAN, with Bader's analysis of the density", "program": "our DFT code", "known_error": "In our tests on over 100 crystals, our DFT code's and VASP's mean charges of an element differed by 0.01 e in the median, and by about 0.3 e at most, in perchlorates, where our DFT code's match a calculation with all the electrons."}, "notes": ["A Bader charge is not an oxidation state: in a salt it's usually smaller, and in an alloy it also counts how the atoms share the space.", "Our own script averages the atoms' charges, and gives any maximum of the density on a bond between two like atoms of a non-metal or metalloid to those atoms.", "The remaining notes are on the crystal's structure and ground state.", "The gap in r²SCAN is typically 20 to 30% too narrow, by our tests."], "caution": "The crystal's structure or ground state is in some doubt; see the notes after the results.", "structure": {"cell": {"a": 5.451, "c": 5.641}, "sites": [["Zn", "1a", 0, 0, 0], ["Al", "2f", 0.5, 0, 0.5], ["Se", "4n", 0.2644, 0.2644, 0.2441]], "relaxed_in": "r²SCAN", "starting_structure": "a calculated one from the Alexandria database"}, "values": {"mean_charges_e": {"Zn": 0.82, "Al": 2.22, "Se": -1.31}, "mean_basin_volumes_Å3": {"Zn": 14.6, "Al": 6.4, "Se": 35.1}}, "ground_state": {"method": "r²SCAN", "program": "our DFT code", "energy_above_hull_meV_per_atom": 10, "magnetic_order": "none"}, "notes_on_the_results": {"notes": ["The remaining notes are on the crystal's structure and ground state.", "The crystal lies 10 meV per atom above another structure of this formula, a measured one (COD 1537366) in space group I-4."]}, "run_times": {"this_property": ["Our DFT code, r²SCAN single point with Bader charges (7 atoms, 250 k-points): 12 s on 4 vCPUs (AMD EPYC)."]}}